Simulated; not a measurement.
{"material": "amorphous In₃₈Sn₃₅Zn₂₇ oxide", "nominal_atomic_percent": {"In": 14.96, "O": 60.63, "Sn": 13.78, "Zn": 10.63}, "how_its_cells_were_made": "The learned potential PET-MAD-S 1.6 cooled 6 melts of about 102 atoms (starting temperature 3000 to 4100 K) at 65 to 800 K/ps, with its pressure corrected to DFT's, to 45% of their starting temperature, and then to 300 K in a few ps. VASP, in r²SCAN+rVV10 without spin, then relaxed each glass's atoms and volume at 0 K. Springs kept the hot anions from pairing. So fast a quench leaves more disorder than a real glass has, and the composition may really crystallise or unmix.", "cell": "Number 6 of 6. One cell's values scatter about the glass's.", "atoms_in_the_cell": {"In": 16, "O": 63, "Sn": 14, "Zn": 11}, "structure": {"method": "A learned potential's quench, last relaxed in r²SCAN+rVV10 by our DFT code.", "cubic_cell_side_angstrom": 10.93, "positions_angstrom": {"In": [[1.15, 5.44, 0.96], [6.53, 0.37, 4.27], [2.3, 10.27, 1.92], [1.63, 4.75, 6.65], [4.01, 5.25, 3.46], [10.34, 5.08, 3.69], [8.81, 2.09, 6.54], [9.89, 8.98, 9.66], [0.86, 8.68, 6.78], [5.53, 10.38, 7.43], [2.4, 10.3, 9.15], [3.9, 6.91, 6.42], [1.04, 1.52, 7.14], [8.32, 7.58, 3.86], [4.03, 2.75, 5.56], [8.76, 6.61, 0.54]], "O": [[8.55, 0.12, 3.24], [4.99, 8.9, 9.06], [9.35, 10.73, 8.61], [5.75, 6.39, 7.33], [7.23, 2.4, 0.38], [1.99, 5.64, 2.91], [3.23, 9.62, 0.07], [0.77, 3.96, 4.76], [1.3, 9.42, 4.75], [8.23, 5.21, 7.73], [4.02, 9.06, 6.46], [5.97, 5.28, 4.68], [6.16, 0.3, 2.15], [3.49, 4.88, 5.56], [0.43, 3.93, 10.09], [3.56, 3.09, 3.44], [8.78, 8.27, 1.91], [8.86, 5.97, 5.03], [8.9, 3.48, 2.86], [1.13, 8.68, 8.89], [6.7, 9.03, 3.65], [10.81, 1.55, 3.66], [9.83, 1.91, 0.42], [10.21, 0.42, 6.1], [9.29, 9.12, 5.02], [9.85, 8.29, 7.46], [6.05, 9.02, 0.66], [3.71, 7.34, 4.38], [1.89, 10.55, 7.07], [2.22, 1.36, 5.05], [6.61, 0.24, 9.32], [5.62, 4.22, 1.94], [4.83, 3.68, 9.83], [2.58, 6.22, 10.66], [1.97, 8.2, 2.02], [0.94, 3.49, 1.73], [7.06, 8.87, 7.3], [7.86, 3.51, 5.44], [8.75, 10.38, 0.24], [1.45, 6.91, 5.88], [10.58, 3.08, 7.23], [4.12, 0.47, 8.71], [8.43, 2.56, 8.68], [2.63, 2.88, 7.33], [6.19, 2.38, 3.62], [2.88, 6.02, 8.05], [4.83, 0.62, 5.66], [7.54, 5.98, 2.39], [0.16, 10.14, 2.29], [3.76, 10.1, 3.41], [10.13, 5.4, 1.58], [1.95, 1.3, 1.63], [1.18, 1.06, 9.46], [5.5, 3.16, 7.03], [5.84, 6.13, 10.14], [8.19, 7.71, 9.77], [8.5, 4.75, 10.36], [4.57, 6.89, 2.02], [10.7, 7.48, 10.89], [4.39, 1.22, 0.4], [0.03, 5.69, 7.98], [7.45, 0.43, 6.24], [10.7, 7.23, 3.49]], "Sn": [[7.53, 9.82, 1.76], [3.11, 10.45, 5.28], [8.73, 9.88, 6.83], [5.13, 10.45, 10.52], [10.44, 10.56, 4.13], [6.46, 7.58, 8.85], [8.3, 1.04, 10.03], [0.9, 2.19, 0.15], [9.78, 4.2, 8.78], [6.65, 4.72, 6.55], [5.57, 2.19, 1.62], [1.61, 2.56, 3.42], [7.15, 4.18, 3.5], [1.73, 7.42, 3.89]], "Zn": [[4.24, 2.43, 8.57], [6.69, 3.97, 10.05], [3.39, 7.7, 0.7], [9.48, 6.47, 6.8], [9.38, 1.6, 2.34], [10.82, 8.32, 1.75], [4.9, 8.43, 3.21], [9.19, 3.75, 0.94], [4.02, 5.36, 9.48], [5.99, 6.04, 1.12], [1.36, 6.74, 9.17]]}}, "density": {"method": "The volume that VASP's r²SCAN+rVV10 gave after the learned potential's quench.", "known_error": "It was 4% from the measured density (root mean square) in 45 oxide glasses and dense films.", "g_per_cm3": 6.65}, "thermal_conductivity": {"method": "Calculated by the harmonic theory of Allen and Feldman, in r²SCAN+rVV10 without spin, by our plane-wave PAW DFT code. That relaxed the cell's atoms again at its volume, to 0.003 eV/Å, and found its force constants by perturbation theory, at 500 eV and Γ. They were interpolated to 4×4×4 wavevectors, with the long-ranged forces of the Born charges. A mode's diffusivity sums its couplings to the others by the heat flux, and we gave that sum's delta function a Gaussian's standard deviation of 1 meV, which is four spacings of the lower half of the modes. The modes have Bose–Einstein statistics, and the structure is frozen at every temperature. Anharmonicity, the long free paths of sound waves, any electrons' heat and a film's interfaces are left out.", "known_error": "It usually reads low, and it failed its check on films. For about 55 bulk oxide glasses at room temperature, it gave a median 0.8 of the measured value, and 0.65 to 1.1 for eight in ten. About a quarter of those were measured as diffusivities, which we multiplied by our own heat capacities. For 19 oxide and nitride films the median was 0.8 too, but that range was 0.5 to 1.6, and it predicted the changes between one laboratory's films no better than assuming none. In–Zn and In–Ga–Zn oxides read 0.45 to 0.75, and no oxide of Hf or Zr could be checked. Other temperatures are nearly unchecked, and the cold values can be much lower still, as Si₃N₄'s was at 100 K.", "at_300_k_w_per_m_k": 0.836, "along_x_y_and_z_at_300_k_w_per_m_k": [0.784, 0.886, 0.839], "by_temperature_w_per_m_k": {"100 K": 0.451, "150 K": 0.603, "200 K": 0.71, "250 K": 0.785, "300 K": 0.836, "400 K": 0.899, "500 K": 0.932, "600 K": 0.952}}, "dielectric_response": {"method": "Perturbation theory in r²SCAN+rVV10 by our DFT code, on a shifted 2×2×2 mesh, with the ions' part from the harmonic modes at Γ. One soft mode can dominate that part in a cell.", "known_error": "These weren't themselves checked against measurements. In 356 oxide cells both constants were a median 2% above those of a method in VASP, whose static constant erred by about 25% against measured oxides. That one was 1.6 to 1.8 times too high for five of nine films with much La or Zr, and only 0.4 to 0.6 of the four highest measured constants, those of Nb₂O₅, SrTa₂O₆, LaLuO₃ and a bismuth borate.", "electronic_dielectric_constant": 4.49, "static_dielectric_constant": 14.9, "mean_born_charges_e": {"In": 3.35, "O": -2.12, "Sn": 4.0, "Zn": 2.17}}, "notes_on_the_results": {"remarks": ["3 of the 6 melts showed Bragg peaks at first, and ended amorphous only when cooled again, faster."]}, "run_times": ["r²SCAN+rVV10 relaxation, perturbation theory with a field and Allen–Feldman sums in our DFT code (104 atoms): 680 s on 16 vCPUs (AMD EPYC)."]}